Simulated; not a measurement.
{"formula": "C16H14N2O3", "space_group": "P-1", "property": "effective masses", "method": {"name": "r²SCAN+rVV10 without spin–orbit coupling or phonons, as the bare bands' conductivity masses, averaged over each edge's carriers at 300 K", "program": "The DFT code and BoltzTraP2 26.3.1"}, "notes": ["A carrier's mass is the harmonic mean over directions.", "The distance to the next band is the least at one k-point, among the states within 0.1 eV of the edge.", "A density-of-states mass gives the effective density of states at 300 K, and can lie under the conductivity mass where a band isn't parabolic.", "Values are capped at 50 mₑ. A heavier mass is only rough, and the interpolation's noise can make it far too light.", "Coordinates of k are in the reciprocal axes of the conventional cell.", "The remaining notes are on the crystal's structure and ground state.", "In a crystal of molecules, the gap in r²SCAN+rVV10 was typically 35 to 45% narrower than by G₀W₀ in our tests."], "caution": "Some of these results are doubtful; see the notes after them.", "values": {"electron_mass_mₑ": "over 50", "electron_masses_by_direction_mₑ": {"at 5° from [1−10]": "over 50", "at 10° from [110]": "over 50", "normal to the ab plane": "over 50"}, "electron_density_of_states_mass_mₑ": 17, "effective_density_of_conduction_states_at_300_K_per_cm3": 1.7e+21, "conduction_bottom_at": "near k = (0.07, 0.33, −0.17)", "distance_to_the_next_conduction_band_eV": 0.07, "hole_mass_mₑ": 13, "hole_masses_by_direction_mₑ": {"along b": 5.4, "at 20° from [101]": 39, "at 31° from a": "over 50"}, "hole_density_of_states_mass_mₑ": 15, "effective_density_of_valence_states_at_300_K_per_cm3": 1.5e+21, "valence_top_at": "zone-boundary point k = (0, 0, 0.5)", "distance_to_the_next_valence_band_eV": 0.0}, "structure": {"cell": {"a": 6.096, "b": 6.588, "c": 16.682, "alpha": 92.79, "beta": 99.57, "gamma": 99.15}, "sites": [["C", "2i", -0.0084, 0.2252, 0.2218], ["C", "2i", 0.0072, 0.2714, 0.9047], ["C", "2i", 0.0559, 0.9273, 0.132], ["C", "2i", 0.0808, 0.9879, 0.8208], ["C", "2i", 0.0908, 0.692, 0.4356], ["C", "2i", 0.1055, 0.7015, 0.3536], ["C", "2i", 0.2104, 0.3903, 0.8942], ["C", "2i", 0.2835, 0.1076, 0.8116], ["C", "2i", 0.2947, 0.7227, 0.4886], ["C", "2i", 0.3141, 0.7417, 0.3274], ["C", "2i", 0.3496, 0.3083, 0.8473], ["C", "2i", 0.3442, 0.2436, 0.3193], ["C", "2i", 0.4713, 0.7037, 0.9267], ["C", "2i", 0.4392, 0.2456, 0.4071], ["C", "2i", 0.505, 0.7598, 0.4642], ["C", "2i", 0.5172, 0.7718, 0.3817], ["H", "2i", 0.0475, 0.3234, 0.6918], ["H", "2i", 0.0677, 0.3356, 0.5425], ["H", "2i", 0.0359, 0.2105, 0.3516], ["H", "2i", 0.0962, 0.6641, 0.0571], ["H", "2i", 0.0988, 0.3231, 0.1878], ["H", "2i", 0.1553, 0.7041, 0.7718], ["H", "2i", 0.2143, 0.0183, 0.124], ["H", "2i", 0.3143, 0.749, 0.2627], ["H", "2i", 0.3924, 0.0413, 0.7761], ["H", "2i", 0.3226, 0.1956, 0.6389], ["H", "2i", 0.3882, 0.3734, 0.0493], ["H", "2i", 0.4782, 0.7354, 0.8635], ["H", "2i", 0.5067, 0.399, 0.8382], ["H", "2i", 0.4817, 0.8467, 0.9636], ["O", "2i", 0.2604, 0.582, 0.9333], ["O", "2i", 0.3313, 0.7207, 0.5717], ["O", "2i", 0.4674, 0.2622, 0.2678], ["N", "2i", 0.1186, 0.2227, 0.3039], ["N", "2i", 0.3287, 0.2217, 0.4669]], "relaxed_in": "r²SCAN+rVV10", "starting_structure": "a measured one from the Crystallography Open Database"}, "ground_state": {"method": "r²SCAN+rVV10", "program": "dft", "energy_above_hull_meV_per_atom": 220, "magnetic_order": "none"}, "notes_on_the_results": {"notes": ["Electrons, whose edge lies at a point near k = (0.07, 0.33, −0.17): 66 mₑ at 5° from [1−10], 80 at 10° from [110] and 13000 normal to the ab plane, with a harmonic mean of 110. Their density-of-states mass, with all bands and valleys, is 16.6 mₑ. At the edge's own wavevector, the next band lies 0.17 eV higher. Among the states within 0.1 eV of the edge, that vertical distance falls to about 0.07 eV.", "Holes, whose edge lies at the zone-boundary point k = (0, 0, 0.5): 5.42 mₑ along b, 39.0 at 20° from [101] and 69 at 31° from a, with a harmonic mean of 13.3. Their density-of-states mass, with all bands and valleys, is 15.2 mₑ. At the edge's own wavevector, the next band lies 0.01 eV lower. Among the states within 0.1 eV of the edge, that vertical distance falls to zero.", "HSE06 puts the conduction bottom near k = (0.07, 0.13, −0.17), so the electrons' masses may differ from these.", "HSE06 puts the valence top near k = (0.07, 0.13, −0.17), so the holes' masses may differ from these.", "The remaining notes are on the crystal's structure and ground state.", "Its volume ends 7% smaller than in the measured structure from which it began. The calculation leaves out thermal and zero-point expansion."], "on_the_method": {"known_error": "We have no test on crystals of molecules or on bands as narrow as its electrons' and holes', whose masses depend strongly on the functional, and whose real carriers often hop as small polarons."}}, "run_times": {"this_property": ["r²SCAN+rVV10 single point with band energies, 5 runs (70 atoms, 16 k-points): from 14 s (bands at 2 k-points) to 1.9 min (bands at 320 k-points) on 16 vCPUs, summing to 4.6 min.", "BoltzTraP2, band interpolation and Boltzmann transport (70 atoms, 5 bands, 264 irreducible k-points): 3 s on 4 vCPUs (Intel Xeon).", "Together these used 74 vCPU-minutes."]}}